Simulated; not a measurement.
{"formula": "AgZn4Al7", "space_group": "P-3m1", "property": "relaxed structure and formation energy", "method": {"name": "r²SCAN", "program": "dft", "known_error": "On alloys and other crystals with few anions or none in our tests, it missed measured formation enthalpies by 0.05 eV per atom and volumes by 1.5% on average. Its competing phases and elements may have used any of our builds. Put on one zero, their energies agreed within 0.13 meV per atom in nine of ten, but about one magnetic run in fifty ended in another state."}, "notes": ["A learned potential took the relaxation's first steps, and DFT finished it. No distortion of lower symmetry was looked for, except any that an order of spins or orbitals brings, so the crystal may be unstable against one.", "The hull is built from a list of measured and predicted phases of these elements, in the same method. Most of those were relaxed by a learned potential and then loosely by DFT, which in a few left the potential's cell as it was.", "In our tests the cohesive energies of 22 transition metals missed by 0.4 eV per atom on average, and a compound carries its elements' errors in proportion.", "The states at the Fermi level are averaged over about 0.1 eV.", "A label such as Zn1 counts that element's sites, in the structure's order.", "The formation energy is relative to fcc Ag, hcp Zn and fcc Al.", "Our list of phases has no other structure of this formula, so none was compared."], "structure": {"cell": {"a": 2.853, "c": 26.601}, "sites": [["Ag", "1a", 0, 0, 0], ["Zn", "2d", "1/3", "2/3", 0.1669], ["Zn", "2d", "1/3", "2/3", 0.4171], ["Al", "1b", 0, 0, 0.5], ["Al", "2c", 0, 0, 0.2493], ["Al", "2d", "1/3", "2/3", 0.6656], ["Al", "2d", "1/3", "2/3", 0.9151]], "relaxed_in": "r²SCAN", "before_relaxation": {"source": "a calculated one from the Alexandria database", "space_group": "P-3m1", "cell": {"a": 2.902, "c": 26.676}, "sites": [["Ag", "1a", 0, 0, 0], ["Zn", "2d", "1/3", "2/3", 0.1654], ["Zn", "2d", "1/3", "2/3", 0.4178], ["Al", "1b", 0, 0, 0.5], ["Al", "2c", 0, 0, 0.2482], ["Al", "2d", "1/3", "2/3", 0.6651], ["Al", "2d", "1/3", "2/3", 0.9159]]}}, "values": {"formation_energy_eV_per_atom": 0.022, "energy_above_hull_meV_per_atom": 37, "cohesive_energy_eV_per_atom": 2.8, "band_gap_eV": 0.0, "states_at_fermi_level_per_eV_per_atom": 0.31, "unenhanced_sommerfeld_coefficient_mJ_per_K2_per_mol_of_atoms": 0.72, "density_g_per_cm3": 4.94, "volume_Å3_per_atom": 15.63, "magnetic_order": "none", "dimensions_of_bonding": 3, "is_polar": false, "nearest_neighbours_Å": {"Zn–Al": 2.73, "Ag–Al": 2.8}, "neighbours": {"Ag": "6 Al at 2.80 Å and 6 Ag at 2.85 Å [cuboctahedron]", "Zn1 and Zn2": "6 Al at 2.73 to 2.75 Å and 6 Zn at 2.85 Å [cuboctahedron]", "Al1": "6 Zn at 2.75 Å and 6 Al at 2.85 Å [cuboctahedron]", "Al2 and Al3": "3 Zn at 2.74 to 2.75 Å and 9 Al at 2.80 to 2.85 Å [cuboctahedron]", "Al4": "3 Zn at 2.73 Å, 3 Ag at 2.80 Å and 6 Al at 2.85 Å [cuboctahedron]"}, "lowest_mixture_of_other_formulas": [{"formula": "Al", "share_of_atoms": 0.583}, {"formula": "AgZn5", "space_group": "P-62m", "share_of_atoms": 0.333, "formation_energy_eV_per_atom": -0.032, "structure_is_from": "OQMD"}, {"formula": "AgZn2", "space_group": "Fd-3m", "share_of_atoms": 0.083, "formation_energy_eV_per_atom": -0.048, "structure_is_by_analogy": true}], "energy_above_that_mixture_meV_per_atom": 37}, "notes_on_the_results": {"notes": ["No lower state came from starting with parallel spins."]}, "run_times": {"relaxation_and_ground_state": ["The learned potential PET-MAD, first guess at the structure, which DFT may not use (12 atoms): 14 s on 4 vCPUs (AMD EPYC).", "r²SCAN single point, 5 runs (12 atoms): from 5 s (225 k-points, light settings) to 16 s (225 k-points, spin-polarised, light settings) on 4 vCPUs (AMD EPYC), summing to 53 s.", "r²SCAN relaxation, 2 runs (12 atoms): 8 s (225 k-points, 5 steps) and 14 s (578 k-points, 6 steps) on 16 vCPUs (AMD EPYC).", "r²SCAN single point with band energies (12 atoms, 392 k-points, bands at 122 k-points): 7 s on 16 vCPUs (AMD EPYC).", "Together these used 12 vCPU-minutes."]}}